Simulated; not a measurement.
{"formula": "Mg2ZnTe3", "space_group": "Cc", "property": "point defect", "of": {"defect": "F on Te's site", "site": ["Te", "4a", 0.3824, 0.077, 0.1364]}, "method": {"name": "HSE06 supercell at one k-point, with the atoms held where r²SCAN+rVV10 left them after a search in PBEsol, and corrected for its size", "program": "VASP 6.6.1, with our DFT code for the band gap and the permittivities, and pydefect 0.10.1 for the correction", "known_error": "Twenty donors' levels were 0.13 eV from measured ones on average, but the eight deeper than 0.1 eV were 0.3 off and the worst 1.2."}, "notes": ["Only the nearest neighbours are listed, so longer bonds may be left out.", "The remaining notes are on the crystal's structure and ground state.", "The gap in r²SCAN+rVV10 is typically 20 to 30% too narrow, by our tests.", "With spin–orbit coupling a gap in r²SCAN+rVV10 is usually too narrow, so it needn't be nearer the real one than the gap without."], "caution": "Some of these results are doubtful; see the notes after them.", "structure": {"cell": {"a": 7.737, "b": 13.444, "c": 7.714, "beta": 109.17}, "sites": [["Mg", "4a", 0, 0.0841, 0], ["Mg", "4a", 0.0006, 0.253, 0.5006], ["Zn", "4a", 0.0012, 0.4199, 0.0014], ["Te", "4a", 0.3633, 0.4159, 0.1189], ["Te", "4a", 0.3799, 0.2421, 0.6199], ["Te", "4a", 0.3824, 0.077, 0.1364]], "relaxed_in": "r²SCAN+rVV10", "starting_structure": "a calculated one from the Alexandria database"}, "values": {"host_band_gap_eV": 2.93, "stable_charges": [1, -1], "transition_levels": [{"charges": "+1/-1", "above_valence_band_eV": 1.95, "below_conduction_band_eV": 0.98}]}, "ground_state": {"method": "r²SCAN+rVV10", "program": "our DFT code", "energy_above_hull_meV_per_atom": 14, "magnetic_order": "none"}, "notes_on_the_results": {"notes": ["Charges from +1 to −3 were calculated, in a supercell of 48 atoms whose images lie 11.8 Å apart. There, at one mean-value k-point, away from Γ, VASP relaxed 22 defect structures with PBEsol, and then, with r²SCAN+rVV10, the best at each charge that the defect held. A relaxation stops, often at its first step in the second functional, once it is predicted to gain under 4 meV more in the first or 8 meV in the second, and that gain is counted. One that runs out of steps may have up to 50 meV left. The size correction (after Kumagai and Oba) uses a static permittivity of 8.2. Of three sites it is on the one that is lowest at a charge of +1, by 0.06 and 0.24 eV in PBEsol. Its other charges were started only there, and on another site its levels may differ.", "VASP then ran HSE06 on six of the defect's structures and on the perfect cell, with the atoms held. Those are the states that were stable in r²SCAN or might become so, and the hybrid hasn't tested any other charge. The valence-band top is the perfect cell's highest level, moved by r²SCAN's step from its k-point to the true top, and the gap of 2.9 eV is HSE06's by our DFT code. These values leave out spin–orbit coupling, which narrows the ground state's gap by 0.25 eV.", "As the Fermi level rises through the gap, the defect's charge goes from +1 to −1. (+1/−1) lies 1.95 eV above the valence-band top and 0.98 eV below the conduction-band bottom. It takes more than one electron at once (negative U), and there the charge 0 lies 0.47 eV higher.", "Counting from the valence-band top, the study from r²SCAN+rVV10's energies, in the same gap, has (+1/−1) at 1.82 eV.", "At a charge of +1, it has 2 Mg at 1.91 Å, where Te had 2 Zn at 2.65 Å and 2 Mg at 2.79 Å (of which 2 Zn are now 4.08 to 4.28 Å away), and lies 1.2 Å off the site, and 2 Zn atoms have moved 0.7 to 0.8 Å away from the defect's site. At a charge of −1, it has 2 Mg at 1.90 Å, where Te had 2 Zn at 2.65 Å and 2 Mg at 2.79 Å (of which 2 Zn are now 3.33 to 3.47 Å away), and lies 1.4 Å off the site, and one Zn atom has moved 1.4 Å off its site.", "HSE06 often makes so wide a gap too narrow, by a few tenths of an eV or, in the widest, by over 2 eV, so levels may lie further from one edge or both than is given, and one just inside the true gap may be missed."]}, "run_times": {"this_property": ["Our DFT code, r²SCAN single point, 2 runs (12 atoms): 28 s (3×3×3 k-mesh) and 40 s (5×5×5 k-mesh) on 4 vCPUs.", "Our DFT code, r²SCAN single point with band energies, 3 runs (12 atoms): from 17 s (4×4×4 k-mesh, bands at 4 k-points) to 2.6 min (3×3×3 k-mesh, bands at 80 k-points) on 4 vCPUs, summing to 3.2 min.", "Our DFT code, HSE06 single point with band energies (12 atoms, 3×3×3 k-mesh, bands at 3 k-points): 75 s on 16 vCPUs (AMD EPYC).", "Our DFT code, r²SCAN DFPT Γ-point phonons, permittivity and Born charges with their ground state (12 atoms, 36 k-points, further k-points of its own for the field's response): 8.8 min on 4 vCPUs (Intel Xeon Platinum 8259CL).", "pydefect, finite-size charge corrections, 30 runs: 2 to 4 s each on 4 vCPUs, summing to 75 s.", "Its runs, timed or not, include those on the perfect crystal, and the semilocal search for the defect's structures."]}}